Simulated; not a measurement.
{"capacitor": "A film of tetragonal (P4mm) PbZr₀.₅Ti₀.₅O₃ (001), 17 cation planes thick, ending in PbO, at the polar bulk's lattice, between Pt(001) electrodes", "model": "It's a periodic stack at 0 K, which starts as one domain with abrupt, coherent interfaces, though the search may move their outermost anions. One slab of the electrode joins the film's top to the next image's bottom, which shorts the capacitor. The cell's area is 31.8 Å², each plane has 2 of the film's cations, and the electrodes are strained onto it. The alloy is one ordered arrangement, with the same composition in every layer, so its gap can differ from a random alloy's. All but three planes at each face of the film move sideways as one, so in its middle the octahedra can't tilt, nor the film polarise in its plane. Each electrode is centred on the fourfold axis of a simple perovskite's cell, and the stack is held to whatever symmetry it has.", "method": "Plane-wave PAW DFT in VASP 6.6.1 at 520 eV, with 3 irreducible k-points, Gaussian smearing of 0.15 eV and no spin. For each face the learned potential PET-MAD proposed structures, from the registries that keep a simple perovskite's fourfold axis, at one orientation of the electrode. Where it found several low ones, they were ranked by three DFT steps each, in a film of 9 cation planes whose middle was held as in the bulk. The whole stack's atoms and its third cell vector were then relaxed in r²SCAN+rVV10, with PET-MAD proposing the steps. Every other method is a single point on that structure. A barrier is the distance from the Fermi level to the film's band edge, extrapolated to its outermost cations along the straight line of the electrostatic potential at its middle's atoms, whose slope is the field. In a polar (001) fluorite that line is fitted with a tail from each face, which falls to 31% a plane, so its field is the one that the middle would have without the faces' distortions. r²SCAN+rVV10's edges are those of a crystal that repeats the film's middle, on a Γ-centred mesh and without spin–orbit coupling. Each other method's edges are those, moved by its difference from r²SCAN+rVV10 in the bulk. r²SCAN+rVV10, PBEsol, LDA and RPBE, whose gaps are too small, are each self-consistent in the whole stack, as is TASK, whose gap is wider. The values with HSE06's edges keep r²SCAN+rVV10's potential and Fermi level in the stack. HSE06's shift of the bulk's edges is calculated with the PAW file Pb_d, and everything else with Pb_d_GW. The polarisation is the Berry phase of the crystal that repeats the middle, and the displacement field adds the electrons' response to the film's field, by PBEsol's optical permittivity. A layer's offset is null where it lacks a fifth or more of the bulk's anions. A contact is a pair within 1.2 times the sum of its covalent radii, and isn't a bond where anions lie between two metals.", "known_errors": "These ideal interfaces miss our marks against measured ones, which are rough, oxidised and full of defects. Our 52 barriers with HSE06's edges are a mean of 0.6 eV (28%) off, counting three that we couldn't calculate as wholly wrong, and their changes between electrodes 0.47 eV (94%), with 71% of signs right. In GaN the Fermi level always came out too near the valence band, by up to 1.2 eV. In our own tests, HSE06 in the whole stack differed from its edges alone by a mean of 0.15 eV, and by up to 0.7 (25%). An electrode twice as thick moved two stacks' barriers by up to 0.07 eV (3%), and Quantum ESPRESSO matched VASP's PBEsol barriers to a mean of 0.01 eV (under 1%). The barriers' changes on switching also miss our mark. Eight are a mean of 0.7 eV (130%) from measured ones, which is worse than guessing no change. SrRuO₃'s screening length on BaTiO₃ is 2.1 and 3.4 times two measured ones. An electrode twice as thick moved two stacks' changes by 0.05 eV (14 and 10%). Faces of nearly the same energy can have very different barriers, and the search can miss a lower one. Between HfO₂, Hf₀.₅Zr₀.₅O₂ and ZrO₂ on one electrode, beyond the usual shift between those films, 30% of the barriers differed by over 0.25 eV (14% of their mean), and the worst by 2.5 eV, which can reverse the change on switching. So such a difference may come from the face that was found, and not from the film or electrode.", "numerical_checks": "The relaxation took 8 DFT points, and left a largest force of 0.019 eV/Å. A single point with spin ended with no moment over 0.05 µB. A finer k-mesh moves PBEsol's barriers by up to 0.023 eV (1.0% of its gap), and the voltage across the film from -0.437 to -0.406 V (by 7%).", "the_film's_bulk": {"lattice": "stress-free", "atoms_in_its_cell": 10, "that_cell's_r²SCAN+rVV10_edges_A": [5.64, 5.64, 4.257], "angles_deg": [90.0, 90.0, 90.0], "gaps_eV": {"r²SCAN+rVV10": 2.8, "PBEsol": 2.39, "LDA": 2.34, "RPBE": 2.49, "TASK": 3.41, "HSE06": 3.51}, "the_polar_phase's_r²SCAN+rVV10_polarisation_across_the_film_uC_per_cm2": 84.5, "its_PBEsol_optical_permittivity": 6.25}, "the_electrodes": {"crystal": "fcc Pt", "face": "Pt(001)", "r²SCAN+rVV10_bulk_a_b_c_A": [3.935, 3.935, 3.935], "principal_strains_to_fit_the_film_percent": [1.3, 1.3], "atomic_planes": 5, "atoms_in_its_first_plane": {"Pt": 4}}, "on_switching": {"about": "The downward state is the upward one inverted. Each electrode keeps one registry in both polarities, but its bonding can change. Symmetry holds its faces, which may be at a saddle point. The effective screening length is ε₀ times the barrier's change over the displacement field's, and is negative where that bonding outweighs the imperfect screening.", "either_electrode": {"electron_barrier_with_the_polarisation_pointing_away_less_towards_it_eV": {"r²SCAN+rVV10": 0.47, "PBEsol": 0.44, "LDA": 0.46, "RPBE": 0.46, "TASK": 0.55, "the_methods_agree_in_sign": "yes", "PBEsol_on_a_finer_k-mesh": 0.41}, "r²SCAN+rVV10_effective_screening_length_A": 0.025}}, "polarised_upwards": {"outcome": "It stays polar, with 97% of the bulk's polarisation across its middle.", "between_the_outermost_cation_planes_A": 33.9, "barriers_at_the_bottom_and_top_eV": {"HSE06's edges on r²SCAN+rVV10's line-up": {"for_electrons": [2.24, 1.78], "for_holes": [1.27, 1.74]}, "r²SCAN+rVV10": {"for_electrons": [1.94, 1.47], "for_holes": [0.87, 1.33]}, "PBEsol": {"for_electrons": [1.65, 1.22], "for_holes": [0.74, 1.18]}, "LDA": {"for_electrons": [1.61, 1.15], "for_holes": [0.73, 1.19]}, "RPBE": {"for_electrons": [1.71, 1.25], "for_holes": [0.78, 1.24]}, "TASK": {"for_electrons": [2.31, 1.76], "for_holes": [1.1, 1.65]}, "PBEsol_on_a_finer_k-mesh": {"for_electrons": [1.63, 1.23], "for_holes": [0.76, 1.17]}}, "upward_field_in_the_film_MV_per_cm": {"r²SCAN+rVV10": -1.4, "PBEsol": -1.3, "LDA": -1.4, "RPBE": -1.4, "TASK": -1.6}, "r²SCAN+rVV10_in_the_middle": {"upward_polarisation_of_its_structure_at_no_field_uC_per_cm2": 82.0, "upward_displacement_field_uC_per_cm2": 81.2, "strain_across_the_film_percent": -0.1}, "r²SCAN+rVV10_cation_planes_from_the_bottom": {"height_A": [0.0, 1.88, 4.21, 6.12, 8.45, 10.36, 12.7, 14.61, 16.95, 18.87, 21.21, 23.12, 25.46, 27.37, 29.7, 31.62, 33.9], "cations'_offset_above_their_layer's_anions_A": [0.51, 0.32, 0.46, 0.34, 0.46, 0.35, 0.46, 0.35, 0.47, 0.35, 0.47, 0.35, 0.46, 0.35, 0.46, 0.36, 0.39], "that_offset_in_the_bulk_A": [0.48, 0.36, 0.48, 0.36, 0.48, 0.36, 0.48, 0.36, 0.48, 0.36, 0.48, 0.36, 0.48, 0.36, 0.48, 0.36, 0.48], "states_at_the_Fermi_level_per_eV_and_cation": [0.15, 0.024, 0.0062, 0.00092, 0.00024, 3.4e-05, 2e-05, 2.5e-06, 1.4e-06, 1.6e-06, 3.4e-06, 2.9e-05, 5.6e-05, 0.00049, 0.0019, 0.012, 0.072], "cations'_mean_Bader_charge_e": [1.39, 2.45, 1.4, 2.46, 1.4, 2.46, 1.4, 2.46, 1.4, 2.46, 1.4, 2.46, 1.4, 2.46, 1.4, 2.45, 1.12]}, "r²SCAN+rVV10_interfaces": {"bottom": {"outermost_cations_to_the_electrode's_first_plane_A": 2.61, "that_plane's_buckling_A": 0.29, "outermost_non-metals'_heights_beyond_those_cations_A": {"O": [0.44, 0.57]}, "contacts_from_the_film_to_the_electrode": [{"pair": "O–Pt", "per_nm2": 6.3, "shortest_and_mean_A": [1.94, 1.98]}, {"pair": "Pb–Pt", "per_nm2": 6.3, "shortest_and_mean_A": [2.74, 2.74]}], "Bader_charge_of_the_electrode's_nearer_half_e_per_nm2": 0.9, "outermost_non-metals'_mean_Bader_charges_e": {"O": -1.06}, "search": "PET-MAD relaxed 8 structures, and DFT tried 2. In J/m² over the chosen one, as the mean of both polarities, they had 0.00, 0.34 in r²SCAN+rVV10, roughly, and 0.00, 0.17 on PET-MAD."}, "top": {"outermost_cations_to_the_electrode's_first_plane_A": 2.61, "that_plane's_buckling_A": 0.07, "outermost_non-metals'_heights_beyond_those_cations_A": {"O": [-0.49, -0.29]}, "contacts_from_the_film_to_the_electrode": [{"pair": "Pb–Pt", "per_nm2": 6.3, "shortest_and_mean_A": [2.63, 2.63]}], "Bader_charge_of_the_electrode's_nearer_half_e_per_nm2": -1.76, "outermost_non-metals'_mean_Bader_charges_e": {"O": -1.2}, "search": "PET-MAD relaxed 8 structures, and DFT tried 2. In J/m² over the chosen one, as the mean of both polarities, they had 0.00, 0.34 in r²SCAN+rVV10, roughly, and 0.00, 0.17 on PET-MAD."}}, "r²SCAN+rVV10_structure": {"formula": "O50Pb18Ti8Zr8Pt20", "cell_A": [[5.64, 0.0, 0.0], [0.0, 5.64, 0.0], [0.0, 0.0, 46.851]], "only_these_atoms_are_printed": "those from 0.7 Å inside the outermost cations' planes to 3.7 Å outside", "atoms_x_y_z_A": "Pt 2.82 2.82 -2.74; Pt 0.00 0.00 -2.74; Pt 0.00 2.82 -2.51; Pt 2.82 0.00 -2.45; O 0.00 2.82 -0.57; O 2.82 0.00 -0.44; Pb 0.00 0.00 0.00; Pb 2.82 2.82 0.00; O 0.00 2.82 33.41; O 2.82 0.00 33.61; Pb 0.00 0.00 33.90; Pb 2.82 2.82 33.90; Pt 2.82 0.00 36.46; Pt 0.00 2.82 36.52; Pt 2.82 2.82 36.53; Pt 0.00 0.00 36.53"}}, "run_times": ["r²SCAN+rVV10 relaxation of the film's bulk crystal in VASP (10 atoms): 1,257 s on 32 vCPUs (AMD EPYC).", "r²SCAN+rVV10, PBEsol, LDA, RPBE, TASK band edges of the film's bulk crystal in VASP (10 atoms): 85 s on 32 vCPUs (Intel Xeon).", "r²SCAN+rVV10, HSE06 band edges of the film's bulk crystal in VASP (10 atoms): 693 s on 32 vCPUs (Intel Xeon).", "r²SCAN+rVV10 Berry phases and PBEsol optical permittivity of the film's bulk crystal in VASP (10 atoms): 936 s on 32 vCPUs (AMD EPYC).", "r²SCAN+rVV10 relaxation of an electrode's bulk crystal in VASP (4 atoms): 309 s on 16 vCPUs (AMD EPYC).", "search for an interface's structure with the learned potential PET-MAD, 2 runs (54 atoms): 41 to 44 s each on 8 vCPUs (AMD EPYC).", "first relaxation of a capacitor with the learned potential PET-MAD, 3 runs (64 to 104 atoms): 12 to 15 s each on 8 vCPUs (AMD EPYC, Intel Xeon).", "r²SCAN+rVV10 relaxation of a capacitor in VASP, with steps from PET-MAD, 3 runs (64 to 104 atoms): 799 to 5,229 s each on 32 vCPUs (AMD EPYC).", "r²SCAN+rVV10 single point of a capacitor in VASP, with Bader charges by critic2 (104 atoms): 760 s on 32 vCPUs (AMD EPYC).", "PBEsol, LDA, RPBE single points of a capacitor in VASP (104 atoms): 1,368 s on 32 vCPUs (AMD EPYC).", "PBEsol single point of a capacitor in VASP (104 atoms): 1,003 s on 32 vCPUs (AMD EPYC).", "r²SCAN+rVV10 single point of a capacitor with spin in VASP (104 atoms): 2,290 s on 32 vCPUs (AMD EPYC).", "TASK single point of a capacitor in VASP (104 atoms): 1,618 s on 32 vCPUs (AMD EPYC).", "r²SCAN+rVV10 band edges and Berry phase of a crystal that repeats the film's middle in VASP (10 atoms): 126 s on 32 vCPUs (AMD EPYC)."]}